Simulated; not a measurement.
{"formula": "La5Au2Ge2", "space_group": "Cmce", "property": "orbital make-up of the electronic states", "method": {"name": "r²SCAN, with Löwdin's projections of the states", "program": "our DFT code", "known_error": "In our tests on 61 crystals, our DFT code and VASP agreed within 0.05 eV on a centre and 1 point on a share nine times in ten, but another choice of orbitals often changes a share by 10 to 60% of itself, and typically moves a centre by 0.1 eV, or by 0.3 for an early metal's d and 0.7 for a metal's p."}, "notes": ["Our DFT code projects the states on free atoms' orbitals, made orthogonal by Löwdin's method, and our own script averages over energy, so counts and shares are approximate.", "A shell's centre is the mean energy of the middle 80% of its filled states, over all its element's atoms, and its marks are the means around their 10% and 90% points. Its count includes its share of the bonds, so a formally empty shell has one too.", "Energies are from the Fermi level, and states are counted down to −12 eV, or −17 for La 5d, Ge 4s and Ge 4p. A shell may have gaps between its marks, so its centre is a mean and needn't be a level. Weight in a distant band can pull a mark far out, and the centre too.", "Densities of states are of both spins, and are converged to about 5%, except beside narrow peaks and in dips. Those at the Fermi level are averaged over about 0.1 eV, so beside a steep edge they take in its tail.", "The rest of the states lies in shells that aren't named, such as most elements' outer s, or in no orbital, as between the atoms. Most metals' empty p shells aren't projected on, so their neighbours' counts and shares take in part of that weight.", "The d shell of La is wide enough to take in part of the neighbours' states, so its weight in the filled states and at the Fermi level can be too high.", "The f shell of La is empty in the free atom, so its count is mixed in from other states, and its weight in the filled states and at the Fermi level depends much on the projection.", "These states are calculated without spin–orbit coupling, which would split Au 5d."], "values": {"filled_shells": {"La 5d": {"electrons_per_atom": 2.1, "centre_eV": -1.82, "lower_mark_eV": -5.8, "upper_mark_eV": -0.2}, "La 4f": {"electrons_per_atom": 0.2, "centre_eV": -1.57, "lower_mark_eV": -5.1, "upper_mark_eV": -0.2}, "Au 5d": {"electrons_per_atom": 9.5, "centre_eV": -4.96, "lower_mark_eV": -5.2, "upper_mark_eV": -4.7}, "Ge 4s": {"electrons_per_atom": 1.4, "centre_eV": -7.9, "lower_mark_eV": -8.6, "upper_mark_eV": -6.2}, "Ge 4p": {"electrons_per_atom": 2.9, "centre_eV": -1.79, "lower_mark_eV": -2.8, "upper_mark_eV": -0.6}}, "states_at_the_fermi_level_per_eV_per_atom": 0.78, "mean_states_per_eV_per_atom_in_ranges_from_the_fermi_level": {"−1.5 to 0 eV": 0.71, "−0.3 to 0 eV": 0.87, "0 to 0.3 eV": 0.94, "0 to 1.5 eV": 1.01}, "shares_at_the_fermi_level_percent": {"La 5d": 66, "Ge 4p": 9, "La 4f": 7, "Au 5d": 2, "the rest": 16}, "states_at_the_fermi_level_per_eV_per_atom_of_its_element": {"La 5d": 0.93, "La 4f": 0.099, "Au 5d": 0.058, "Ge 4s": 0.017, "Ge 4p": 0.32}}, "structure": {"cell": {"a": 15.745, "b": 8.149, "c": 8.132}, "sites": [["La", "4a", 0, 0, 0], ["La", "16g", 0.1363, 0.1724, 0.3361], ["Au", "8d", 0.2026, 0, 0], ["Ge", "8f", 0, 0.1289, 0.6295]], "relaxed_in": "r²SCAN", "starting_structure": "a calculated one from the Alexandria database"}, "ground_state": {"method": "r²SCAN", "program": "our DFT code", "energy_above_hull_meV_per_atom": 66, "magnetic_order": "none"}, "notes_on_the_results": {"notes": ["Within 1.5 eV of the Fermi level the density of states, per eV and atom and averaged over about 0.1 eV, is highest (1.63) at the upper end of that range. Within 1.5 eV of the Fermi level it is lowest (0.30) at −1.05 eV."]}, "run_times": {"this_property": ["Our DFT code, r²SCAN single point with density of states (18 atoms, 5×5×5 k-mesh, 648-point k-mesh for the density of states): 94 s on 16 vCPUs (Intel Xeon)."]}}